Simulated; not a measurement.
{"formula": "Pr4V5Si4O22", "space_group": "P-1", "property": "Bader charges", "method": {"name": "r²SCAN+U (U = 1 eV on V), with Bader's analysis of the density", "program": "our DFT code", "known_error": "In our tests on ten compounds of lanthanides with 4f in the core, our DFT code's charge on the lanthanide was 0.03 to 0.08 e higher than VASP's, and no other element's differed by more."}, "notes": ["Sites are numbered by element in the order of the structure's list, and are given only where an element's atoms differ by 0.05 e or more.", "A Bader charge is not an oxidation state: in a salt it's usually smaller, and in an alloy it also counts how the atoms share the space.", "Our own script averages the atoms' charges, and gives any maximum of the density on a bond between two like atoms of a non-metal or metalloid to those atoms.", "The remaining notes are on the crystal's structure and ground state.", "Pr is calculated as trivalent, with its 4f electrons held in the core, so their moment and levels are left out. Its PAW file is pslibrary's, regenerated with an added f projector that was set by agreement with VASP.", "Pr's filled 4f level can really lie above the anions' bands, and narrow the gap greatly.", "In our tests on oxides, the gap in r²SCAN with a U missed measured ones by 0.5 eV on average, and was about as often too wide as too narrow.", "r²SCAN+U can choose the wrong magnetic order, or give one to a crystal that really has none.", "With a U, an order of the d orbitals can distort a crystal far more than it really does."], "caution": "The crystal's structure or ground state is in some doubt; see the notes after the results.", "values": {"mean_charges_e": {"Pr": 2.29, "V": 2.02, "Si": 3.33, "O": -1.48}, "charges_of_unlike_sites_e": {"V1": 1.99, "V2": 2.03, "V3": 1.99, "V4": 2.11, "V5": 1.97, "O1": -1.55, "O2": -1.55, "O3": -1.27, "O4": -1.57, "O5": -1.31, "O6": -1.71, "O7": -1.31, "O8": -1.61, "O9": -1.58, "O10": -1.27, "O11": -1.57}, "mean_basin_volumes_Å3": {"Pr": 16.6, "V": 7.6, "Si": 2.7, "O": 13.5}}, "structure": {"cell": {"a": 5.627, "b": 7.264, "c": 11.09, "alpha": 80.19, "beta": 89.73, "gamma": 67.57}, "sites": [["Pr", "2i", 0.1349, 0.713, 0.2573], ["Pr", "2i", 0.4182, 0.1446, 0.2516], ["V", "1a", 0, 0, 0], ["V", "1b", 0, 0, 0.5], ["V", "1c", 0, 0.5, 0], ["V", "1d", 0.5, 0, 0], ["V", "1e", 0.5, 0.5, 0], ["Si", "2i", 0.202, 0.5921, 0.73], ["Si", "2i", 0.3646, 0.2761, 0.5432], ["O", "2i", 0.0132, 0.4498, 0.1835], ["O", "2i", 0.0688, 0.8216, 0.6598], ["O", "2i", 0.1504, 0.6996, 0.0144], ["O", "2i", 0.2083, 0.1264, 0.5827], ["O", "2i", 0.238, 0.044, 0.8692], ["O", "2i", 0.2534, 0.4345, 0.637], ["O", "2i", 0.2725, 0.9567, 0.1287], ["O", "2i", 0.3206, 0.3772, 0.4023], ["O", "2i", 0.3327, 0.8492, 0.4092], ["O", "2i", 0.3605, 0.2871, 0.021], ["O", "2i", 0.4641, 0.5487, 0.8088]], "relaxed_in": "r²SCAN+U (U = 1 eV on V)", "starting_structure": "a calculated one from the Materials Project"}, "ground_state": {"method": "r²SCAN+U", "program": "our DFT code", "energy_above_hull_meV_per_atom": 0, "magnetic_order_without_4f_moments": "ferromagnetic", "kind_of_order_is_decided_in_this_method": false}, "notes_on_the_results": {"notes": ["The remaining notes are on the crystal's structure and ground state.", "The crystal's relaxation began in space group C2/m with 35 atoms in the primitive cell, and didn't keep that symmetry.", "The magnetic order is undecided, since the lowest states are too close to rank with confidence."]}, "run_times": {"this_property": ["Our DFT code, r²SCAN+U single point with Bader charges (35 atoms, 128 k-points, spin-polarised): 3.0 min on 16 vCPUs (AMD EPYC)."]}}